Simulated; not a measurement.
{"formula": "Mg2RhZn", "space_group": "Cmcm", "property": "electric field gradients and quadrupole couplings", "method": {"name": "r²SCAN", "program": "dft", "known_error": "In our tests on 74 crystals, 83 quadrupole couplings of various elements lay typically 10% from the measured ones, and within 25% four times in five, though small ones can be far off."}, "notes": ["The gradients are for atoms at rest. Vzz is the tensor's principal value of largest size. A coupling is the size of eQVzz/h, for the isotope's tabulated quadrupole moment Q (Stone, IAEA, INDC(NDS)-0833, 2021)."], "caution": "Some of these results are doubtful; see the notes after them.", "structure": {"cell": {"a": 8.041, "b": 6.764, "c": 4.872}, "sites": [["Mg", "8g", 0.1827, 0.3477, 0.25], ["Rh", "4c", 0, 0.6769, 0.25], ["Zn", "4a", 0, 0, 0]], "relaxed_in": "r²SCAN", "starting_structure": "a calculated one from the Open Quantum Materials Database"}, "values": {"sites": {"Mg": {"Vzz_1e21_V_per_m2": 1.7, "asymmetry": 0.75, "isotope": "25Mg", "quadrupole_coupling_size_MHz": 8.17, "highest_NQR_line_MHz": 2.25}, "Rh": {"Vzz_1e21_V_per_m2": -2.91, "asymmetry": 0.71}, "Zn": {"Vzz_1e21_V_per_m2": -13.0, "asymmetry": 0.11, "Vzz_axis": "towards a neighbouring Rh", "isotope": "67Zn", "quadrupole_coupling_size_MHz": 38.3, "highest_NQR_line_MHz": 11.5}}}, "ground_state": {"method": "r²SCAN", "program": "dft", "energy_above_hull_meV_per_atom": 0, "magnetic_order": "none"}, "notes_on_the_results": {"notes": ["Among the atoms of Zn, Vzz lies along 2 different directions.", "At Mg and Rh, a coarser mesh of k-points may change the gradient by up to a quarter, or by 0.04 × 10²¹ V/m² where it is small."]}, "run_times": {"this_property": ["r²SCAN single point with electric field gradients, 2 runs (8 atoms): 11 s (1,408 k-points) and 18 s (3,042 k-points) on 16 vCPUs (AMD EPYC)."]}}